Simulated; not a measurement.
{"formula": "NbV6W", "space_group": "Amm2", "property": "magnetic ground state among collinear orders", "method": {"name": "r²SCAN", "program": "dft", "known_error": "On metals of V to Ni other than oxides and halides in our tests, it told rightly whether a magnet has a net moment or is an antiferromagnet in 82 of 96, made strong magnets' net moments 14% too large on average, and gave moments to 13 of 22 that have no magnetic order. Its competing phases and elements may have used any of our builds. Put on one zero, their energies agreed within 0.13 meV per atom in nine of ten, but about one magnetic run in fifty ended in another state."}, "notes": ["The moments are spins alone, and a site's is that within a sphere whose radius is about 0.4 of its atom's shortest bond.", "A label such as V1 counts that element's sites, in the structure's order.", "The values with spin–orbit coupling rest on a further run, with no atom moved and the spins started along c. All the others leave it out.", "Plain r²SCAN's moments in the antiferromagnetic metals that we tested were about right where the measured ones are large, but 1 to 2 μB too high where those are about 2 μB or less. Plain r²SCAN also gives moments, small or large, to many metals that have no magnetic order."], "caution": "Some of these results are doubtful; see the notes after them.", "structure": {"cell": {"a": 4.329, "b": 6.129, "c": 8.616}, "sites": [["Nb", "2a", 0, 0, 0], ["V", "2a", 0, 0, 0.4912], ["V", "2b", 0.5, 0, 0.2523], ["V", "4d", 0, 0.2513, 0.2475], ["V", "4e", 0.5, 0.2462, 0.4947], ["W", "2b", 0.5, 0, 0.7424]], "relaxed_in": "r²SCAN", "starting_structure": "a calculated one from the Alexandria database"}, "values": {"magnetic_order": "antiferromagnetic", "kind_of_order_is_decided_in_this_method": true, "net_moment_μB_per_formula_unit": 0.0, "site_moments_μB": {"V1": [0.84, -0.84], "V2": [0.95, -0.95], "V3": [0.32, -0.32], "V4": [0.18, -0.18], "W": [0.04, -0.04]}, "with_spin_orbit": {"sizes_of_spin_moments_μB": {"V": {"from": 0.17, "to": 0.99}}}, "without_it_on_the_same_k_points": {"sizes_of_spin_moments_μB": {"V": {"from": 0.17, "to": 1.01}}}, "list_of_orders": [{"order": "spins opposed in all of the V1–V2 pairs at 3.00 Å and none of the V2–V2 pairs at 4.28 Å (0.8 μB on only half of the V)", "energy_meV_per_magnetic_atom": -3.1}, {"order": "parallel spins (0.3 to 0.9 μB on only 3/4 of the V)", "energy_meV_per_magnetic_atom": 0}, {"order": "spins opposed in all of the V2–V4 pairs at 2.60 Å and all of the V2–V2 pairs at 4.28 Å (0.3 to 0.8 μB on only 3/4 of the V)", "energy_meV_per_magnetic_atom": 0.7}]}, "ground_state": {"method": "r²SCAN", "program": "dft", "energy_above_hull_meV_per_atom": 66}, "notes_on_the_results": {"notes": ["By their coarse meshes of k-points, the list's energies can be several meV off.", "Spins are opposed in all of the V1–V2 pairs at 2.99 Å and in none of the V1–V1 pairs at 4.33 Å. The spins form alternating (110) layers, 1.8 Å apart.", "This is the lowest state found from 36 collinear starts. The list's distances and energies, per magnetic atom, are from rougher runs with fewer k-points, on the structure relaxed from parallel spins. The order that ends lowest has none of V2–V4 at 2.60 Å, all of V1–V4 at 2.61 Å, all of V1–V2 at 3.00 Å and none of V2–V2 at 4.28 Å opposed. With the two compared states relaxed and with the full k-points, this state lies 12.0 meV per magnetic atom below parallel spins. The list leaves out further states, from +8.4 up. The atoms that count as magnetic here are 1/3 of the V."]}}